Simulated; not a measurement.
{"formula": "RbCuI2Br6", "space_group": "P-1", "property": "relaxed structure and formation energy", "method": {"name": "r²SCAN+rVV10", "program": "dft"}, "notes": ["The values with spin–orbit coupling rest on a further run, with no atom moved. All the others leave it out.", "The hull is built from a list of measured and predicted phases of these elements, in the same method. Most of those were relaxed by a learned potential and then loosely by DFT, which in a few left the potential's cell as it was.", "In our tests the cohesive energies of 22 transition metals missed by 0.4 eV per atom on average, and a compound carries its elements' errors in proportion.", "A label such as Br1 counts that element's sites, in the structure's order.", "The formation energy is relative to bcc Rb, fcc Cu, solid I₂ and solid Br₂.", "Our list of phases has no other structure of this formula, so none was compared.", "r²SCAN+rVV10 puts Cu's and Ag's filled d levels too high, so such a compound's gap is typically 1 to 2 eV too narrow, and can close."], "caution": "Some of these results are doubtful; see the notes after them.", "structure": {"cell": {"a": 6.987, "b": 7.327, "c": 7.959, "alpha": 91.82, "beta": 100.11, "gamma": 119.52}, "sites": [["Rb", "1a", 0, 0, 0], ["Cu", "1g", 0, 0.5, 0.5], ["I", "2i", 0.3367, 0.617, 0.0774], ["Br", "2i", 0.1157, 0.8155, 0.3846], ["Br", "2i", 0.2135, 0.3985, 0.3585], ["Br", "2i", 0.435, 0.7831, 0.7952]], "relaxed_in": "r²SCAN+rVV10", "before_relaxation": {"source": "a calculated one from the Alexandria database", "space_group": "P-1", "cell": {"a": 7.431, "b": 7.98, "c": 8.269, "alpha": 98.6, "beta": 101.47, "gamma": 111.33}, "sites": [["Rb", "1a", 0, 0, 0], ["Cu", "1g", 0, 0.5, 0.5], ["I", "2i", 0.3206, 0.7218, 0.145], ["Br", "2i", 0.1386, 0.7763, 0.4006], ["Br", "2i", 0.172, 0.3497, 0.3748], ["Br", "2i", 0.4749, 0.7214, 0.8836]]}}, "values": {"formation_energy_eV_per_atom": -0.504, "energy_above_hull_meV_per_atom": 78, "cohesive_energy_eV_per_atom": 2.18, "band_gap_eV": 0.32, "gap_is_direct": false, "least_direct_gap_eV": 0.41, "density_g_per_cm3": 4.24, "volume_Å3_per_atom": 34.57, "magnetic_order": "none", "formation_energy_with_spin_orbit_eV_per_atom": -0.507, "band_gap_with_spin_orbit_eV": 0.26, "least_direct_gap_with_spin_orbit_eV": 0.31, "dimensions_of_bonding": 3, "is_polar": false, "nearest_neighbours_Å": {"Cu–Br": 2.32, "I–Br": 2.62, "Rb–Br": 3.49}, "neighbours": {"Rb": "6 Br (2 at 3.49, 2 at 3.51 and 2 at 3.55 Å) and 4 I (2 at 3.90 and 2 at 4.25 Å) [2 more I at 4.46 Å]", "Cu": "6 Br (2 at 2.32, 2 at 2.38 and 2 at 3.17 Å)", "I": "2 Br at 2.62 and 2.80 Å (174° apart) and 2 Rb at 3.90 and 4.25 Å", "Br1": "1 Cu at 2.32 Å and 1 Rb at 3.51 Å", "Br2": "1 Cu at 2.38 Å, 1 I at 2.80 Å (Cu–Br–I 112°) and 1 Rb at 3.55 Å", "Br3": "1 I at 2.62 Å, 1 Cu at 3.17 Å and 1 Rb at 3.49 Å"}, "lowest_mixture_of_other_formulas": [{"formula": "CuBr2", "space_group": "C2/m", "share_of_atoms": 0.3, "formation_energy_eV_per_atom": -0.422, "structure_is_from": "the Materials Project"}, {"formula": "RbIBr4", "space_group": "C2/c", "share_of_atoms": 0.3, "formation_energy_eV_per_atom": -0.743, "structure_is_from": "Alexandria"}, {"formula": "IBr", "space_group": "Cmcm", "share_of_atoms": 0.2, "formation_energy_eV_per_atom": -0.07, "structure_is_from": "the Materials Project"}, {"formula": "RbIBr2", "space_group": "Pnma", "share_of_atoms": 0.2, "formation_energy_eV_per_atom": -1.09, "structure_is_from": "our own calculations"}], "energy_above_that_mixture_meV_per_atom": 78}, "notes_on_the_results": {"notes": ["DFT reaches this structure both by itself and after a learned potential has taken the relaxation's first steps. No distortion of lower symmetry was looked for, except any that an order of spins or orbitals brings, so the crystal may be unstable against one.", "With a gap as narrow as this crystal's, r²SCAN+rVV10 can put the wrong valley lowest, as it does in Ge.", "The crystal's relaxation moved far from the starting structure.", "No lower state came from starting with parallel or opposed spins.", "The band gap is indirect, from a point near k = (0.25, −0.34, 0.08) to a point near k = (−0.64, 0.33, 0.45). The least direct gap lies at a point near k = (0.19, 0.34, 0.26). Here k is in the reciprocal axes of the conventional cell.", "Spin–orbit coupling changes the gap by at most a third, and on average narrows the direct gaps by under a third of the least one, so the bands are taken not to be inverted by it."], "on_the_method": {"known_error": "On compounds with a large volume per atom in our tests, it missed measured formation enthalpies by 0.06 eV per atom and volumes by 1.7% on average. Its competing phases and elements may have used any of our builds. Put on one zero, their energies agreed within 0.13 meV per atom in nine of ten, but about one magnetic run in fifty ended in another state."}}, "run_times": {"relaxation_and_ground_state": ["The learned potential PET-MAD, first guess at the structure, which DFT may not use (10 atoms): 15 s on 4 vCPUs (AMD EPYC).", "r²SCAN+rVV10 single point, 20 runs: from 5 s (10 atoms, 60 k-points, light settings) to 29 s (10 atoms, 144 k-points) on 16 vCPUs (Intel Xeon), summing to 4.7 min.", "r²SCAN+rVV10 single point (10 atoms, 48 k-points): 18 s on 4 vCPUs (Intel Xeon).", "r²SCAN+rVV10 relaxation, 4 runs (10 atoms): from 10 s (48 k-points, 2 steps) to 50 s (60 k-points, 17 steps) on 16 vCPUs (Intel Xeon), summing to 99 s.", "r²SCAN+rVV10 single point with band energies, 3 runs (10 atoms, 80 k-points): from 15 s (bands at 30 k-points) to 17 s (bands at 240 k-points) on 16 vCPUs (Intel Xeon), summing to 48 s.", "r²SCAN+rVV10+SOC single point with band energies, 2 runs (10 atoms, 48 k-points): 19 s (bands at 16 k-points) and 27 s (with a search for the band edges over many further k-points) on 16 vCPUs (Intel Xeon).", "Together these used 2.1 vCPU-hours."]}}